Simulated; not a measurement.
{"formula": "Ca3Al2Si3O12", "space_group": "Ia-3d", "property": "relaxed structure and ground state", "method": {"name": "revPBE+D3", "program": "dft", "in_general": "The crystal is relaxed with density functional theory in a plane-wave PAW code, using revPBE+D3, with spin. That is revPBE, a GGA functional, with the D3(BJ) correction for dispersion forces. DFT starts from a learned potential's guess (PET-MAD or PET-OMat) where that lies near the starting structure, and from the starting structure too where the guess goes far. A few collinear magnetic orders are tried wherever a moment survives, and the relaxation keeps the starting symmetry unless such an order lowers it. All this is at 0 K, for perfectly ordered crystals, without zero-point energy, spin–orbit coupling or a Hubbard U."}, "structure": {"cell": {"a": 11.868}, "sites": [["Ca", "24c", 0.125, 0, 0.25], ["Al", "16a", 0, 0, 0], ["Si", "24d", 0.375, 0, 0.25], ["O", "96h", 0.038, 0.0461, 0.6511]], "relaxed_in": "revPBE+D3", "starting_structure": "a measured one from the Crystallography Open Database", "before_relaxation": {"space_group": "Ia-3d", "cell": {"a": 11.847}, "sites": [["Ca", "24c", 0.125, 0, 0.25], ["Al", "16a", 0, 0, 0], ["Si", "24d", 0.375, 0, 0.25], ["O", "96h", 0.0382, 0.0453, 0.6514]]}}, "values": {"volume_Å3_per_atom": 10.45, "density_g_per_cm3": 3.58, "formation_energy_eV_per_atom": -3.051, "band_gap_eV": 5.33, "least_direct_gap_eV": 5.33, "magnetic_order": "none"}, "measured": ["Measured at 293 K: a = 11.847 Å (Geiger and Armbruster, American Mineralogist 82, 740, 1997; COD 9001868). The relaxed volume is 0.5% larger. In the measured cell, the relaxed fractional coordinates put every atom within 0.01 Å of its measured place."], "notes_on_the_results": {"notes": ["Relaxed Ca₃Al₂Si₃O₁₂: space group Ia-3d, 80 atoms in the primitive cell, 10.45 Å³ per atom, 3.58 g/cm³", "Neighbours: Ca has 8 O (4 at 2.33 and 4 at 2.48 Å). Al has 6 O at 1.93 Å [AlO₆ octahedron]. Si has 4 O at 1.66 Å [SiO₄ tetrahedron, angles 103 to 113°]. O has 1 Si at 1.66 Å, 1 Al at 1.93 Å (Si–O–Al 135°) and 2 Ca at 2.33 and 2.48 Å. The shortest Ca–Si distance is 2.97 Å, Ca–Al 3.32 Å, Al–Si 3.32 Å, Ca–Ca 3.63 Å and Si–Si 3.63 Å.", "Formation energy: −3.051 eV per atom, from fcc Ca (space group Fm-3m), fcc Al (space group Fm-3m), Si (space group Fd-3m) and O₂ molecules.", "Magnetism: no moments survive from a start with parallel spins.", "Band gap (revPBE+D3): 5.33 eV, direct, at Γ."]}, "run_times": {"this_calculation": ["The learned potential PET-MAD, first guess at the structure, which DFT may not use (80 atoms): 11 s on 4 vCPUs (Intel Xeon).", "revPBE+D3 single point, 2 runs (80 atoms): 11 s (3×3×3 k-mesh, spin-polarised) and 44 s (4×4×4 k-mesh) on 16 vCPUs (AMD EPYC).", "revPBE+D3 relaxation (80 atoms, 3×3×3 k-mesh, 5 steps): 15 s on 16 vCPUs (Intel Xeon).", "revPBE+D3 single point with band energies, 2 runs (80 atoms, 3×3×3 k-mesh): 7 s (bands at 2 k-points) and 15 s (bands at 8 k-points) on 16 vCPUs (AMD EPYC).", "s-dftd3, D3 dispersion energies at several volumes (80 atoms): 1 s on 4 vCPUs (AMD EPYC).", "Together these used 25 vCPU-minutes."]}}